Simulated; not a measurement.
{"fragment": "CCHCHCHO", "formula": "C4H3O", "face": "W(110)", "about": "Part of a network of reactions for the thermal atomic layer deposition of W on itself. The slab was cut from the crystal at rev-vdW-DF2's lattice (a = 3.172 Å), and is 6.7 Å thick, with its lowest 50% of atoms held. In rev-vdW-DF2's tests of this slab with Cl, CO and an adatom, a finer k-mesh than the energies' moved an energy of adsorption by up to 0.04 eV (2.1%), a wider cell (where the site was the same) by 0.010 eV (0.5%), and more held layers by 0.02 eV (0.8%), where the percentages are of those energies' mean size.", "method": "Plane-wave PAW DFT. rev-vdW-DF2 made the structures and vibrations, from starts that learned potentials proposed, and r²SCAN+rVV10, optB88-vdW and RPBE are single points on those structures. optB88-vdW is close kin to rev-vdW-DF2, so their agreement shows little, and RPBE has no dispersion, so it binds large fragments too weakly. A star marks what is adsorbed. Each fragment is alone in its cell on a clean face, where a film that grows is crowded and rough. Energies are electronic, with no zero-point energy unless they say so. The slab is W64, with its lowest 32 atoms held, in a cell of 1.14 nm² by 22.5 Å, with a dipole correction. Its k-mesh is 3×3 for structures and 3×3 for energies, which are extrapolated from a Gaussian smearing of 0.2 eV. Each energy had a search for lower electronic states. rev-vdW-DF2's also tested for a magnet, and the other methods have spin only where it found one. Free molecules and solids were relaxed in rev-vdW-DF2 too, in cells and meshes of their own, and each method has one cutoff for them and the slab. Atoms count as bonded within 1.22 times the sum of their covalent radii plus 0.1 Å, and hollows of different stacking aren't told apart. Wavenumbers are with the slab held still, so by the reduced mass the stretch of a bond to one of its atoms is too low, by up to about half where that atom is much the lighter.", "search": "The learned potential PET-MAD relaxed 112 starts, which were made by docking it at random sites. It then tried 96 changes to the lowest. Another learned potential relaxed 144 more starts. DFT relaxed 5 of the proposed structures.", "known_errors": ["Against 9 binding energies of H, O and small molecules on Ru, Rh and Ir, derived from measurements, the mean absolute error was 0.33 eV (29% of the mean size) in rev-vdW-DF2, 0.49 (43%) in r²SCAN+rVV10, 0.33 (29%) in optB88-vdW and 0.29 (25%) in RPBE. In rev-vdW-DF2, all of them were too strong. RPBE's error is mostly that of NH₃ and two alkanes, which it binds too weakly or not at all. In rev-vdW-DF2, 7 differences between them of over 0.2 eV (0.61 on average) were 25% off, and 100% had the right sign. So rev-vdW-DF2 missed our pass mark (0.2 eV and 25%, with differences under 50% off and 85% right in sign). Trends between faces are barely tested. No measured case had a halogen, a precursor or a large ligand, or was on Mo or a compound.", "A random 75 early fragments were searched again, about three times as hard and from another seed. In rev-vdW-DF2 that found a state over 0.1 eV lower (3% of a mean formation energy) in 6 of them, by at most 0.8 eV. The larger ones among them had had about 50 to 65 starts on PET-MAD, where later ones have 112."], "first_starts_that_became_something_else_on_PET-MAD": {"CHCHCHC* + O*": 1}, "formation_energy_eV": {"reaction": "4 CH4(g) + H2O(g) → CCHCHCHO* + 7.5 H2(g)", "rev-vdW-DF2": 2.24, "r²SCAN+rVV10": 2.51, "optB88-vdW": 2.29, "RPBE": 4.02, "range": "1.78 eV, 64% of their mean size (0.27 eV without RPBE)", "signs": "agree"}, "in_rev-vdW-DF2": {"bonded": "C to 3 W; C to 1 W (×3); O to 2 W", "bonds_to_the_slab_Å": {"C1–W(s)": [2.04, 2.22, 2.22], "C2–W(s)": [2.29], "C4–W(s)": [2.58], "C6–W(s)": [2.24], "O8–W(s)": [2.11, 2.15]}, "own_bonds_Å": {"C1–C2": 1.43, "C2–H3": 1.1, "C2–C4": 1.44, "C4–H5": 1.09, "C4–C6": 1.45, "C6–H7": 1.1, "C6–O8": 1.43}, "bader_charge_e": -1.88, "bader_charges_e": {"C1": -0.9, "C2": -0.13, "H3": 0.05, "C4": -0.15, "H5": 0.05, "C6": 0.22, "H7": 0.06, "O8": -1.08}, "work_function_eV": {"clean": 5.02, "with_it": 4.59}, "d_band_centre_of_the_bonded_atoms_when_clean_eV": 0.0, "largest_move_of_a_slab_atom_Å": 0.11, "wavenumbers_cm-1": "129 187 211 264 348 360 423 460 497 545 732 773 785 861 927 997 1138 1207 1279 1346 1381 3005 3017 3051", "poses_and_their_eV_above_it_on_the_structures_mesh": [["C to 3 W; C to 1 W (×3); O to 2 W", 0.0], ["C to 3 W; C to 2 W; C to 1 W (×2); O to 2 W", 0.12], ["C to 3 W (×2); C to 1 W (×2); H to 1 W; O to 2 W", 0.15]], "structure_Å": "C1 0.00 0.00 1.38; C2 0.82 0.78 2.25; H3 1.57 0.30 2.89; C4 0.77 2.21 2.32; H5 1.58 2.68 2.89; C6 -0.34 3.11 2.08; H7 -0.51 3.89 2.83; O8 -1.57 2.53 1.64; W(s) 1.41 1.12 0.07; W(s) -0.50 -1.49 0.08; W(s) -1.46 1.06 0.08; W(s) 0.46 3.70 0.07; W(s) -2.39 3.66 0.05"}, "run_times": ["a search for a fragment's poses with the learned potential PET-MAD (72 atoms): 503 s on 16 vCPUs (Intel Xeon).", "relaxations with a learned potential, and not DFT (72 atoms): 22 s on one shared H100.", "rev-vdW-DF2 relaxation of a slab, 6 runs (64 to 72 atoms): 78 to 715 s each on 16 vCPUs (AMD EPYC, Intel Xeon).", "rev-vdW-DF2 single point on a slab, with a search for lower electronic states, 3 runs (64 to 72 atoms): 35 to 337 s each on 16 vCPUs (AMD EPYC).", "r²SCAN+rVV10 single point on a slab, with a search for lower electronic states, 2 runs (64 to 72 atoms): 154 to 196 s each on 16 vCPUs (AMD EPYC, Intel Xeon).", "optB88-vdW single point on a slab, with a search for lower electronic states, 2 runs (64 to 72 atoms): 46 to 75 s each on 16 vCPUs (AMD EPYC).", "RPBE single point on a slab, with a search for lower electronic states, 2 runs (64 to 72 atoms): 36 to 80 s each on 16 vCPUs (AMD EPYC, Intel Xeon).", "rev-vdW-DF2 force constants of an adsorbate by finite differences in the DFT code, 2 runs (72 atoms): 686 to 2,050 s each on 16 vCPUs (AMD EPYC, Intel Xeon)."]}